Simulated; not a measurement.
{"formula": "CaAg2Au4Ga", "space_group": "R-3m", "property": "Bader charges", "method": {"name": "r²SCAN, with Bader's analysis of the density", "program": "our DFT code", "known_error": "In our tests on over 100 crystals, our DFT code's and VASP's mean charges of an element differed by 0.01 e in the median, and by about 0.3 e at most, in perchlorates, where our DFT code's match a calculation with all the electrons."}, "notes": ["Sites are numbered by element in the order of the structure's list, and are given only where an element's atoms differ by 0.05 e or more.", "A Bader charge is not an oxidation state: in a salt it's usually smaller, and in an alloy it also counts how the atoms share the space.", "Our own script averages the atoms' charges, and gives any maximum of the density on a bond between two like atoms of a non-metal or metalloid to those atoms.", "Electrons between the atoms, as in an electride, count as an atom's unless the density has a maximum there.", "The values leave out spin–orbit coupling."], "values": {"mean_charges_e": {"Ca": 1.43, "Ag": 0.07, "Au": -0.57, "Ga": 0.71}, "charges_of_unlike_sites_e": {"Au1": -0.46, "Au2": -0.69}, "mean_basin_volumes_Å3": {"Ca": 12.1, "Ag": 17.5, "Au": 22.1, "Ga": 13.0}}, "structure": {"cell": {"a": 4.749, "c": 22.813}, "sites": [["Ca", "3a", 0, 0, 0], ["Ag", "6c", 0, 0, 0.259], ["Au", "6c", 0, 0, 0.1346], ["Au", "6c", 0, 0, 0.3884], ["Ga", "3b", 0, 0, 0.5]], "relaxed_in": "r²SCAN", "starting_structure": "a calculated one from the Alexandria database"}, "ground_state": {"method": "r²SCAN", "program": "our DFT code", "energy_above_hull_meV_per_atom": 118, "magnetic_order": "none"}, "run_times": {"this_property": ["Our DFT code, r²SCAN single point with Bader charges (8 atoms, 784 k-points): 27 s on 4 vCPUs (Intel Xeon)."]}}